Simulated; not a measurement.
{"formula": "C14H16CdCl4N2", "space_group": "P2_1/c", "property": "orbital make-up of the electronic states", "method": {"name": "r²SCAN+rVV10, with Löwdin's projections of the states", "program": "our DFT code", "known_error": "In our tests on 61 crystals, our DFT code and VASP agreed within 0.05 eV on a centre and 1 point on a share nine times in ten, but another choice of orbitals often changes a share by 10 to 60% of itself, and typically moves a centre by 0.1 eV, or by 0.3 for an early metal's d and 0.7 for a metal's p."}, "notes": ["Our DFT code projects the states on free atoms' orbitals, made orthogonal by Löwdin's method, and our own script averages over energy, so counts and shares are approximate.", "A shell's centre is the mean energy of the middle 80% of its filled states, over all its element's atoms, and its marks are the means around their 10% and 90% points. Its count includes its share of the bonds, so a formally empty shell has one too.", "What a shell has below the lowest energy that is counted, as in the 2s bands of N, O and F, is left out, so its count can be short.", "In our tests against measurement (in arXiv:1505.05245 and arXiv:2007.11150), r²SCAN put the d states of Zn and Cd 1.6 to 3.2 eV too high.", "Energies are from the valence-band top, and states are counted down to −12 eV, or −17 for Cd 4d. A shell may have gaps between its marks, so its centre is a mean and needn't be a level. Weight in a distant band can pull a mark far out, and the centre too.", "The shares of the highest filled and the lowest empty state are means over any states that are degenerate with them. Those within 0.3 eV can differ, since a flatter band nearby can outweigh that state.", "The rest of the states lies in shells that aren't named, such as most elements' outer s, or in no orbital, as between the atoms. Most metals' empty p shells aren't projected on, so their neighbours' counts and shares take in part of that weight.", "The remaining notes are on the crystal's structure and ground state.", "The gap in r²SCAN+rVV10 is typically 20 to 30% too narrow, by our tests."], "values": {"filled_shells": {"N 2p": {"electrons_per_atom": 3.9, "centre_eV": -8.04, "lower_mark_eV": -9.6, "upper_mark_eV": -4.6}, "H 1s": {"electrons_per_atom": 0.6, "centre_eV": -6.41, "lower_mark_eV": -9.6, "upper_mark_eV": -3.2}, "Cd 4d": {"electrons_per_atom": 10.0, "centre_eV": -6.98, "lower_mark_eV": -7.2, "upper_mark_eV": -6.4}, "C 2p": {"electrons_per_atom": 2.8, "centre_eV": -4.83, "lower_mark_eV": -9.6, "upper_mark_eV": -1.1}, "Cl 3p": {"electrons_per_atom": 5.7, "centre_eV": -1.71, "lower_mark_eV": -3.4, "upper_mark_eV": -0.9}}, "shares_within_0.3_eV_of_the_valence_band_top_percent": {"C 2p": 95, "Cl 3p": 2, "H 1s": 1, "N 2p": 1, "the rest": 1}, "shares_within_0.3_eV_of_the_conduction_band_bottom_percent": {"C 2p": 94, "H 1s": 1, "the rest": 4}, "shares_of_the_highest_filled_state_percent": {"C 2p": 94, "Cl 3p": 4, "N 2p": 1, "H 1s": 1, "the rest": 1}, "shares_of_the_lowest_empty_state_percent": {"C 2p": 92, "H 1s": 1, "Cl 3p": 1, "the rest": 6}}, "structure": {"cell": {"a": 17.104, "b": 7.272, "c": 7.138, "beta": 98.02}, "sites": [["N", "4e", 0.1496, 0.0313, 0.596], ["H", "4e", 0.1108, 0.5546, 0.0127], ["H", "4e", 0.1339, 0.167, 0.5618], ["H", "4e", 0.1418, 0.0168, 0.7376], ["H", "4e", 0.2049, 0.7066, 0.862], ["H", "4e", 0.273, 0.212, 0.7747], ["H", "4e", 0.3439, 0.7385, 0.8069], ["H", "4e", 0.4111, 0.1829, 0.7218], ["H", "4e", 0.4754, 0.6584, 0.8627], ["Cd", "2a", 0, 0, 0], ["C", "4e", 0.2317, 0.004, 0.5703], ["C", "4e", 0.2507, 0.6236, 0.9403], ["C", "4e", 0.2892, 0.1135, 0.673], ["C", "4e", 0.3288, 0.64, 0.9101], ["C", "4e", 0.3669, 0.0964, 0.6416], ["C", "4e", 0.3882, 0.5295, 0.0078], ["C", "4e", 0.4684, 0.5503, 0.9644], ["Cl", "4e", 0.0207, 0.693, 0.8158], ["Cl", "4e", 0.1506, 0.0459, 0.0345]], "relaxed_in": "r²SCAN+rVV10", "starting_structure": "a measured one from the Crystallography Open Database"}, "ground_state": {"method": "r²SCAN+rVV10", "program": "our DFT code", "energy_above_hull_meV_per_atom": 145, "magnetic_order": "none"}, "run_times": {"this_property": ["Our DFT code, r²SCAN+rVV10 single point with density of states (74 atoms, 48 k-points, 256-point k-mesh for the density of states): 2.7 min on 16 vCPUs (AMD EPYC)."]}}